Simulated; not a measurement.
{"formula": "Na2TlBr5", "space_group": "Cmcm", "property": "band gap", "method": {"name": "HSE06, without phonons or spin–orbit coupling, but for the values that name the coupling", "program": "dft", "known_error": "In our tests on 150 semiconductors to which it gave 1 to 4 eV, HSE06 missed the measured gap by 0.3 eV on average, and was up to about 1 eV too narrow in ionic ones."}, "notes": ["The change that spin–orbit coupling makes to the gap is from HSE06 made self-consistent with it.", "Coordinates of k are in the reciprocal axes of the conventional cell."], "structure": {"cell": {"a": 5.824, "b": 13.673, "c": 13.403}, "sites": [["Na", "8f", 0, 0.1647, 0.0709], ["Tl", "4c", 0, 0.8088, 0.25], ["Br", "4c", 0, 0.2862, 0.25], ["Br", "8f", 0, 0.0525, 0.6103], ["Br", "8f", 0, 0.3266, 0.5979]], "relaxed_in": "r²SCAN+rVV10", "starting_structure": "a calculated one from the Alexandria database"}, "values": {"band_gap_eV": 1.55, "gap_type": "indirect", "valence_top_at": "zone-boundary point k = (0, 1, 0)", "conduction_bottom_at": "Γ", "least_direct_gap_eV": 1.63, "least_direct_gap_at": "Γ", "band_gap_with_spin_orbit_eV": 1.55, "least_direct_gap_with_spin_orbit_eV": 1.62}, "ground_state": {"method": "r²SCAN+rVV10", "program": "dft", "energy_above_hull_meV_per_atom": 58, "band_gap_eV": 1.06, "band_gap_with_spin_orbit_eV": 1.07, "magnetic_order": "none"}, "run_times": {"this_property": ["HSE06 single point with band energies (16 atoms, 30 k-points, bands at 5 k-points): 16 s on 32 vCPUs (Intel Xeon).", "HSE06 single point (16 atoms, 12 k-points): 12 s on 16 vCPUs (Intel Xeon).", "HSE06+SOC single point (16 atoms, 12 k-points): 1.9 min on 16 vCPUs (Intel Xeon).", "Together these used 43 vCPU-minutes."]}}